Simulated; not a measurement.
{"formula": "Bi14Mo5O36", "space_group": "C2", "property": "point defect", "of": {"defect": "interstitial H"}, "method": {"name": "DD-RSH-CAM supercell at one k-point, with the atoms held where r²SCAN left them after a search in PBEsol, and corrected for its size", "program": "VASP 6.6.1, with our DFT code for the band gap and the permittivities, and pydefect 0.10.1 for the correction", "known_error": "This sort of defect wasn't checked systematically, but donors' levels deeper than 0.1 eV were 0.4 eV from measured ones on average, and anion vacancies' 0.2 eV."}, "notes": ["Charges from +1 to −3 were calculated, in a supercell of 110 atoms whose images lie 10.4 Å apart. There, at one mean-value k-point, away from Γ, VASP relaxed 18 defect structures with PBEsol, and then, with r²SCAN, the best at each charge that the defect held. A relaxation stops, often at its first step in the second functional, once it is predicted to gain under 4 meV more in the first or 8 meV in the second, and that gain is counted. One that runs out of steps may have up to 50 meV left. The size correction (after Kumagai and Oba) uses a static permittivity of 28 to 43 by axis.", "The study in r²SCAN has these doubts. A charge more negative than −1 would be unusual for this defect, and isn't counted. Its last electrons may be trapped on the host's atoms beside it. Whether a charge more negative than −1 is stable isn't known, since that turns on an energy that this method can't give. The hybrid ran only on its structures, so a level beside a charge of −2 isn't settled here either.", "Only its likeliest places were calculated, so a lower one may have been missed. Only the nearest neighbours are listed, so longer bonds may be left out."], "caution": "Some of these results are doubtful; see the notes after them.", "values": {"host_band_gap_eV": 4.31, "stable_charges": null, "transition_levels": [{"charges": "+1/0", "above_valence_band_eV": 3.18, "below_conduction_band_eV": 1.14}]}, "structure": {"cell": {"a": 34.482, "b": 5.665, "c": 8.664, "beta": 99.48}, "sites": [["Bi", "4c", 0.0263, 0, 0.327], ["Bi", "4c", 0.0518, 0.5, 0.6067], ["Bi", "4c", 0.1049, 0.4772, 0.2676], ["Bi", "4c", 0.1301, 0.9735, 0.557], ["Bi", "4c", 0.1805, 0.0077, 0.2252], ["Bi", "4c", 0.2101, 0.5616, 0.5322], ["Bi", "4c", 0.2414, 0.0032, 0.8111], ["Mo", "2a", 0, 0.4906, 0], ["Mo", "4c", 0.0813, 0.9862, 0.94], ["Mo", "4c", 0.1611, 0.5157, 0.9007], ["O", "2b", 0, 0.2136, 0.5], ["O", "2b", 0, 0.7106, 0.5], ["O", "4c", 0.0137, 0.3199, 0.8451], ["O", "4c", 0.0393, 0.6707, 0.0896], ["O", "4c", 0.0451, 0.8552, 0.7942], ["O", "4c", 0.0683, 0.1389, 0.1049], ["O", "4c", 0.0733, 0.2666, 0.4287], ["O", "4c", 0.0764, 0.7555, 0.4466], ["O", "4c", 0.1052, 0.1895, 0.8351], ["O", "4c", 0.1181, 0.7768, 0.0165], ["O", "4c", 0.1282, 0.6139, 0.7291], ["O", "4c", 0.1497, 0.2128, 0.3777], ["O", "4c", 0.1525, 0.7272, 0.3924], ["O", "4c", 0.1559, 0.3711, 0.0839], ["O", "4c", 0.1918, 0.3157, 0.819], ["O", "4c", 0.195, 0.7467, 0.9577], ["O", "4c", 0.198, 0.9095, 0.6251], ["O", "4c", 0.2317, 0.7313, 0.3422], ["O", "4c", 0.2329, 0.2142, 0.3064]], "relaxed_in": "r²SCAN", "starting_structure": "a calculated one from the Materials Project"}, "ground_state": {"method": "r²SCAN", "program": "our DFT code", "energy_above_hull_meV_per_atom": 1, "magnetic_order": "none"}, "notes_on_the_results": {"notes": ["VASP then ran DD-RSH-CAM on five of the defect's structures and on the perfect cell, with the atoms held. Those are the states that were stable in r²SCAN or might become so, and the hybrid hasn't tested any other charge. The valence-band top is the perfect cell's highest level, moved by r²SCAN's step from its k-point to the true top, and the gap of 4.3 eV is DD-RSH-CAM's by our DFT code. These values leave out spin–orbit coupling, which narrows the ground state's gap by 0.10 eV. DD-RSH-CAM's share of exact exchange falls from 100% at short range to 19% at long range, which is the inverse of the crystal's electronic permittivity, and is half way between at 0.4 Å. Where a band edge is made of d levels whose shell isn't full, DD-RSH-CAM's gap can be far too wide: by 1 to 3 eV in the monoxides from MnO to NiO (Liu et al., 2020, J. Phys.: Condens. Matter 32, 015502). In our tests it is 0.7 eV too wide in TiO₂, whose shell is empty, and in LiCoO₂, whose cobalt has no moment, it is 6.5 eV where HSE06 gives 4.2.", "At a charge of −1 it was run only without spin, between two states that have spin. So a lower state there may have been missed, and the level that skips it isn't settled.", "As the Fermi level rises through the gap, the defect's charge seems to go from +1 to 0, then −2. (+1/0) lies 3.18 eV above the valence-band top and 1.14 eV below the conduction-band bottom. (0/−2) isn't settled, and came out 3.78 eV above the valence-band top and 0.53 eV below the conduction-band bottom. It takes more than one electron at once (negative U), and there the charge −1 lies 0.27 eV higher.", "Counting from the valence-band top, the study from r²SCAN's energies, in HSE06's gap of 3.6 eV, has (+1/0) at 2.83 eV; (0/−1) at 2.83 eV; (−1/−2) at 3.23 eV. That puts (+1/0) 0.81 eV, (0/−1) 0.81 eV and (−1/−2) 0.41 eV below HSE06's conduction-band bottom. Not all of that study's levels are settled.", "At a charge of +1, it has 1 O at 0.98 Å. At a charge of 0, with one unpaired electron and 79% of the atoms' spin on one Mo, it has 1 O at 0.98 Å. At a charge of −2, with one unpaired electron and 78% of the atoms' spin on one Mo, it has 3 Bi at 2.12 to 2.49 Å and 1 O at 2.43 Å.", "At a charge of −2, DD-RSH-CAM leaves a force of 1.1 eV/Å, net of any in the perfect cell, on an atom, so that state might gain up to some tenths of an eV by relaxing.", "The remaining notes are on the crystal's structure and ground state.", "Without spin–orbit coupling, a wide gap in r²SCAN of an oxide of Bi is typically within about 10% of the measured edge of absorption."]}, "run_times": {"this_property": ["Our DFT code, r²SCAN DFPT permittivity and Born charges with their ground state (55 atoms, 25 k-points, further k-points of its own for the field's response): 1.9 min on 16 vCPUs (AMD EPYC).", "Our DFT code, RPA@r²SCAN dielectric matrix at one q-point with its ground state (55 atoms, 3 k-points, 3,482 empty bands, 100 eV screening cutoff): 12 min on 16 vCPUs (AMD EPYC).", "Our DFT code, DD-RSH-CAM single point (55 atoms, 15 k-points): 9.0 min on 32 vCPUs (AMD EPYC).", "Our DFT code, DD-RSH-CAM's screened stand-in single point with band energies (55 atoms, 15 k-points, bands at 6 k-points): 14 min on 32 vCPUs (AMD EPYC).", "Our DFT code, r²SCAN single point (55 atoms, 60 k-points): 52 s on 16 vCPUs (AMD EPYC).", "Our DFT code, HSE06 single point with band energies (55 atoms, 15 k-points, bands at 6 k-points): 11 min on 32 vCPUs (AMD EPYC).", "Our DFT code, r²SCAN single point with band energies (55 atoms, 25 k-points, bands at 4 k-points): 28 s on 16 vCPUs (AMD EPYC).", "Our DFT code, r²SCAN DFPT Γ-point phonons, permittivity and Born charges with their ground state (55 atoms, 25 k-points, further k-points of its own for the field's response): 16 min on 16 vCPUs (AMD EPYC).", "pydefect, finite-size charge corrections, 24 runs: 1 to 4 s each on 4 vCPUs, summing to 61 s.", "Its runs, timed or not, include those on the perfect crystal, and the semilocal search for the defect's structures."]}}